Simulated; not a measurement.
{"formula": "GeSe2", "space_group": "P2_1/c", "property": "point defect", "of": {"defect": "interstitial Ge"}, "method": {"name": "r²SCAN+rVV10 supercell at one k-point, searched from several starting structures in PBEsol, corrected for its size, and set against HSE06's band edges, with the energies of the states that are stable or nearly so from a larger supercell of 192 atoms", "program": "VASP 6.6.1, with our DFT code for the band edges and the permittivity, and pydefect 0.10.1 for the correction", "known_error": "This sort of defect wasn't checked systematically, but donors' levels deeper than 0.1 eV were 0.4 eV from measured ones on average, and anion vacancies' 0.6 eV; formation energies were 0.5 eV off for Schottky and Frenkel pairs, nearly all in halides, and a like calculation of neutral oxygen vacancies was 0.8 eV off; those tests had no larger supercell."}, "notes": ["Charges from +4 to 0 were calculated, in a supercell of 96 atoms whose images lie 13.7 Å apart. There, at one mean-value k-point, away from Γ, VASP relaxed 108 defect structures with PBEsol, and then, with r²SCAN+rVV10, the best at each charge that the defect held. A relaxation stops, often at its first step in the second functional, once it is predicted to gain under 4 meV more in the first or 8 meV in the second, and that gain is counted. One that runs out of steps may have up to 50 meV left. The size correction (after Kumagai and Oba) uses a static permittivity of 5.4 to 9.5 by axis.", "Each charge's spin was chosen in PBEsol, at a k-point that splits degenerate levels, so a higher one may be the true one. Only its likeliest places were calculated, so a lower one may have been missed. Only the nearest neighbours are listed, so longer bonds may be left out. HSE06 often makes so wide a gap too narrow, by a few tenths of an eV or, in the widest, by over 2 eV, so levels may lie further from one edge or both than is given, and one just inside the true gap may be missed. The edges' error also passes into the formation energies of charged states, and of those with a shallow or localised carrier.", "The remaining notes are on the crystal's structure and ground state.", "A real form can lie above another if it is made at high pressure or temperature. DFT can also misrank two forms, as r²SCAN puts rutile above anatase, and hcp Co above bcc.", "The gap in r²SCAN+rVV10 is typically 20 to 30% too narrow, by our tests."], "caution": "Some of these results are doubtful; see the notes after them.", "structure": {"cell": {"a": 7.035, "b": 16.937, "c": 11.844, "beta": 90.84}, "sites": [["Ge", "4e", 0.1708, 0.1492, 0.2772], ["Ge", "4e", 0.1592, 0.5005, 0.2994], ["Ge", "4e", 0.342, 0.1537, 0.7216], ["Ge", "4e", 0.326, 0.6903, 0.2269], ["Se", "4e", 0.0824, 0.6605, 0.0948], ["Se", "4e", 0.1585, 0.2449, 0.1334], ["Se", "4e", 0.174, 0.0223, 0.1927], ["Se", "4e", 0.2296, 0.116, 0.9019], ["Se", "4e", 0.2774, 0.0358, 0.6195], ["Se", "4e", 0.326, 0.6775, 0.791], ["Se", "4e", 0.3278, 0.6071, 0.3863], ["Se", "4e", 0.4259, 0.1705, 0.4034]], "relaxed_in": "r²SCAN+rVV10", "starting_structure": "a calculated one from the Materials Project"}, "values": {"host_band_gap_eV": 2.44, "stable_charges": [2, 0], "further_charges_may_be_stable": true, "transition_levels": [{"charges": "+2/0", "above_valence_band_eV": 1.07, "below_conduction_band_eV": 1.37}], "formation_energy_with_fermi_level_at_valence_band_top_eV": {"+2": -0.75, "+1": 0.48, "0": 1.39}, "formation_energy_with_fermi_level_in_mid_gap_eV": 1.39, "growth_for_these_energies": {"favours_the_defect": "most", "chemical_potentials_from_elements_at_0_K_eV": {"Ge": -0.09}, "in_equilibrium_with": ["solid GeSe from Alexandria"]}, "opposite_growth": {"chemical_potentials_from_elements_at_0_K_eV": {"Ge": -0.83}, "in_equilibrium_with": ["solid Ge₄Se₉ from the Materials Project"], "adds_to_formation_energy_eV": 0.74}, "capture_of_a_carrier": {"charge_before": 1, "captures": "hole", "zero_phonon_line_eV": 1.23, "relaxation_energy_eV": 0.4, "mean_phonon_energy_meV": 18, "huang_rhys_factor": null, "classical_barrier_to_nonradiative_capture_eV": 0.43, "emission_peak_if_radiative_eV": 0.83, "emission_width_at_300_K_eV": 0.35}}, "ground_state": {"method": "r²SCAN+rVV10", "program": "our DFT code", "energy_above_hull_meV_per_atom": 9, "magnetic_order": "none"}, "notes_on_the_results": {"notes": ["Aligned by the mean electrostatic potential, HSE06's valence-band top lies 0.29 eV below r²SCAN+rVV10's, and its conduction-band bottom 0.29 eV above r²SCAN+rVV10's, whose gap is 1.86 eV with the supercell's settings. Unless it is said below, a deep level stays put while those edges move, so its depth changes by that edge's shift.", "With r²SCAN+rVV10, VASP also relaxed the states that are stable or nearly so in a larger supercell, of 192 atoms whose images lie 18.3 Å apart, and corrected them likewise. That changed their energies by −0.04 eV at +2, −0.02 eV at +1 and −0.05 eV at 0. The results include those changes, while the structures, the relaxation that follows a capture and any other state's energy are the first cell's. Counting from the valence-band top, the first cell alone gave (+2/0) at 1.07 eV.", "The level (+2/0) takes more than one electron at once (negative U), and there the charge +1 lies 0.16 eV higher.", "At a charge of +2, it has 4 Se at 2.65 to 2.95 Å, and one Se atom has moved 0.7 Å off its site. At a charge of 0, it has 3 Se at 2.55 to 2.64 Å, and one Ge atom has moved 1.2 Å away from it.", "From its element at 0 K, whatever else that would form, it costs 0.09 eV less.", "At a charge of +1 the defect can capture a hole from the valence-band top, which frees 1.23 eV. The atoms then move, by 11.3 amu^½ Å in mass-weighted distance, and give 0.40 eV to phonons, so the emission peaks at 0.83 eV. Of that relaxation, 0.04 eV is the correction for the cell's size, mostly for the ions' polarisation beyond it. The motion and its forces are only those within the cell. By the forces that set off that motion, the phonons' mean energy is 18 meV, and so the Huang–Rhys factor is 22. That makes the band 0.20 eV wide at half its height in the cold, and 0.35 eV at 300 K. The two states' parabolas cross 0.43 eV up, which is the classical barrier to capture without light. Any error in HSE06's gap passes into these energies. This capture is at the level (+2/+1), 1.23 eV above the valence-band top and 1.21 eV below the conduction-band bottom. That isn't among the levels above, since the state at a charge of +1 misses being stable by 0.16 eV where it comes nearest. In that state, with one unpaired electron and 40% of the atoms' spin on two Ge, it has 4 Se at 2.54 to 2.96 Å. Stiff modes rule the phonons' mean energy, and far softer ones the atoms' motion, so that Huang–Rhys factor can't be trusted. In our tests in GaN, this method's emission peaks were 0.15 to 0.9 eV too low.", "No run was made at a negative charge, since the search stops where PBEsol shows no level of the defect's own for more electrons, so such a state isn't ruled out.", "With the Fermi level at the valence-band top, the formation energy is 0.57 eV at a charge of +4 and 0.36 eV at +3. By these runs those charges are never stable, and in a larger cell the defect may not keep them.", "With the Fermi level less than 0.38 eV above the valence-band top its energy is below zero, so it would form until it had pushed the Fermi level back.", "The remaining notes are on the crystal's structure and ground state.", "The crystal lies 9 meV per atom above another structure of this formula, one from the Materials Project in space group I-42d, whose strongest bonds, judged by their lengths, form a three-dimensional network."]}, "run_times": {"this_property": ["Our DFT code, r²SCAN single point (48 atoms, 8 k-points): 43 s on 4 vCPUs (AMD EPYC 9R45).", "Our DFT code, r²SCAN single point (48 atoms, 36 k-points): 36 s on 16 vCPUs (AMD EPYC).", "Our DFT code, r²SCAN single point with band energies, 4 runs (48 atoms): from 37 s (8 k-points, bands at 10 k-points) to 62 s (8 k-points, bands at 27 k-points) on 16 vCPUs (Intel Xeon), summing to 3.1 min.", "Our DFT code, HSE06 single point with band energies (48 atoms, 4 k-points, bands at 2 k-points): 50 min on 32 vCPUs (AMD EPYC).", "Our DFT code, r²SCAN DFPT Γ-point phonons, permittivity and Born charges with their ground state (48 atoms, 12 k-points, 30-point k-mesh for the density and further k-points of its own for the field's response): 30 min on 16 vCPUs (Intel Xeon).", "pydefect, finite-size charge corrections, 82 runs: 2 to 4 s each on 4 vCPUs, summing to 3.0 min.", "Its runs, timed or not, include those on the perfect crystal, and any on an element, but not those behind its hull of competing phases."]}}